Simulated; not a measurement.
{"formula": "HfNiRhGa", "space_group": "F-43m", "property": "magnetic moments under pressure", "method": {"name": "r²SCAN, from cells of slightly less and more volume with the shape and atoms relaxed, at 0 K", "program": "dft", "known_error": "In our tests of r²SCAN on three strongly magnetic metals, the net moment's fall with pressure was within 12% of the measured one in two of them, but three times too small in YFe₂, and in 29 crystals whose d ln m/d ln V was 1 or more, another meta-GGA found no magnetic order in half, and typically differed by a factor of two in the rest."}, "notes": ["The values leave out spin–orbit coupling."], "caution": "The crystal's structure or ground state is in some doubt; see the notes after the results.", "values": {"log_moment_slope_with_log_volume": 2.57, "hydrostatic_bulk_modulus_GPa": 187}, "structure": {"cell": {"a": 6.165}, "sites": [["Hf", "4a", 0, 0, 0], ["Ni", "4c", 0.25, 0.25, 0.25], ["Rh", "4d", 0.75, 0.75, 0.75], ["Ga", "4b", 0.5, 0.5, 0.5]], "relaxed_in": "r²SCAN", "starting_structure": "a calculated one from the Open Quantum Materials Database"}, "ground_state": {"method": "r²SCAN", "program": "dft", "energy_above_hull_meV_per_atom": 91, "magnetic_order": "antiferromagnetic"}, "notes_on_the_results": {"notes": ["With 2% less and more volume (steps of 0.02 in ln V), and the shape and atoms relaxed, in the same magnetic order, the pressure changes by +3.91 and −3.58 GPa, which is a bulk modulus of 187 GPa.", "The integral of the spin density's size, which is 0.18 μB per atom, changes by −5.34% when squeezed and by +4.94% when stretched, so d ln m/d ln V is 2.57.", "The remaining notes are on the crystal's structure and ground state.", "DFT often gives a metal weak moments that the real one lacks, so this one's may not be real."]}, "run_times": {"this_property": ["r²SCAN relaxation in a fixed cell, 5 runs (8 atoms, 864 k-points, spin-polarised): from 19 s (1 step) to 56 s (4 steps) on 16 vCPUs (Intel Xeon), summing to 3.2 min."]}}